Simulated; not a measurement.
{"formula": "BaAl2Ge2O8", "space_group": "P2_1/c", "property": "relaxed structure and formation energy", "method": {"name": "r²SCAN", "program": "dft", "known_error": "On oxides and halides in our tests, it missed measured formation enthalpies by 0.07 eV per atom and volumes by 1% on average. Its competing phases and elements may have used any of our builds. Put on one zero, their energies agreed within 0.13 meV per atom in nine of ten, but about one magnetic run in fifty ended in another state."}, "notes": ["A learned potential took the relaxation's first steps, and DFT finished it. No distortion of lower symmetry was looked for, except any that an order of spins or orbitals brings, so the crystal may be unstable against one.", "The hull is built from a list of measured and predicted phases of these elements, in the same method. Most of those were relaxed by a learned potential and then loosely by DFT, which in a few left the potential's cell as it was.", "A label such as Al1 counts that element's sites, in the structure's order.", "The formation energy is relative to bcc Ba, fcc Al, diamond Ge and O₂ molecules.", "The gap in r²SCAN is typically 20 to 30% too narrow, by our tests."], "values": {"formation_energy_eV_per_atom": -2.691, "energy_above_hull_meV_per_atom": 0, "cohesive_energy_eV_per_atom": 5.74, "band_gap_eV": 4.78, "gap_is_direct": true, "least_direct_gap_eV": 4.78, "density_g_per_cm3": 3.88, "volume_Å3_per_atom": 15.28, "magnetic_order": "none", "dimensions_of_bonding": 3, "is_polar": false, "nearest_neighbours_Å": {"Al–O": 1.73, "Ge–O": 1.73, "Ba–O": 2.75}, "neighbours": {"Ba": "7 O at 2.75 to 2.84 Å [2 more O at 3.44 to 3.46 Å]", "Al1 and Al2": "4 O at 1.73 to 1.77 Å [AlO₄ tetrahedron, angles 102 to 115°]", "Ge1 and Ge2": "4 O at 1.73 to 1.76 Å [GeO₄ tetrahedron, angles 103 to 114°]", "O1, O2, O3, O5, O6, O7 and O8": "1 Al at 1.74 to 1.77 Å, 1 Ge at 1.74 to 1.76 Å (Al–O–Ge 125 to 133°) and 1 Ba at 2.75 to 2.84 Å", "O4": "1 Ge at 1.73 Å and 1 Al at 1.73 Å (Ge–O–Al 137°)"}, "shortest_distances_of_other_pairs_Å": {"Al–Ge": 3.12, "Ba–Al": 3.55, "Ba–Ge": 3.55}, "lowest_mixture_of_other_formulas": [{"formula": "BaGe4O9", "space_group": "P321", "share_of_atoms": 0.493, "formation_energy_eV_per_atom": -2.097, "structure_is_from": "the Materials Project"}, {"formula": "Ba3Al10GeO20", "space_group": "C2/m", "share_of_atoms": 0.444, "formation_energy_eV_per_atom": -3.212, "structure_is_by_analogy": true}, {"formula": "Ba7Al64O103", "space_group": "P-62m", "share_of_atoms": 0.063, "formation_energy_eV_per_atom": -3.324, "structure_is_from": "the Materials Project"}], "energy_above_that_mixture_meV_per_atom": -21}, "measured": ["Measured on BaAl2Ge2O8 (C2/c): volume 15.11 Å³/atom (diffraction)."], "structure": {"cell": {"a": 8.733, "b": 9.821, "c": 9.263, "beta": 90.11}, "sites": [["Ba", "4e", 0.2493, 0.0887, 0.3928], ["Al", "4e", 0.0666, 0.0803, 0.7689], ["Al", "4e", 0.4321, 0.6949, 0.4371], ["Ge", "4e", 0.0636, 0.6955, 0.436], ["Ge", "4e", 0.4355, 0.0814, 0.7676], ["O", "4e", 0.0034, 0.0835, 0.1977], ["O", "4e", 0.0518, 0.6357, 0.874], ["O", "4e", 0.064, 0.1867, 0.9192], ["O", "4e", 0.2473, 0.6532, 0.4885], ["O", "4e", 0.2509, 0.0875, 0.6936], ["O", "4e", 0.4406, 0.1891, 0.916], ["O", "4e", 0.4459, 0.6361, 0.8737], ["O", "4e", 0.4983, 0.0822, 0.1959]], "relaxed_in": "r²SCAN", "before_relaxation": {"source": "a guess, made by putting other elements into another crystal's structure, and relaxing or resizing it with learned potentials", "space_group": "P2_1/c", "cell": {"a": 8.751, "b": 9.855, "c": 9.307, "beta": 90.07}, "sites": [["Ba", "4e", 0.2493, 0.0877, 0.397], ["Al", "4e", 0.0663, 0.0799, 0.7717], ["Al", "4e", 0.4326, 0.6954, 0.4355], ["Ge", "4e", 0.0625, 0.6964, 0.4343], ["Ge", "4e", 0.4365, 0.0814, 0.7702], ["O", "4e", 0.0066, 0.0829, 0.196], ["O", "4e", 0.0504, 0.6356, 0.8722], ["O", "4e", 0.0626, 0.1889, 0.9195], ["O", "4e", 0.2469, 0.6534, 0.4831], ["O", "4e", 0.2516, 0.0848, 0.6976], ["O", "4e", 0.4424, 0.1909, 0.9161], ["O", "4e", 0.4464, 0.6361, 0.8718], ["O", "4e", 0.4946, 0.081, 0.1936]]}}, "notes_on_the_results": {"notes": ["Through its 7 O, Ba shares edges with 1 Al and 1 Ge, and corners with 5 Al and 5 Ge. Through its 4 O, Al1 shares an edge with 1 Ba, and corners with 2 Ba and 4 Ge. Through its 4 O, Al2 shares corners with 3 Ba and 4 Ge. Through its 4 O, Ge1 shares corners with 3 Ba and 4 Al. Through its 4 O, Ge2 shares an edge with 1 Ba, and corners with 2 Ba and 4 Al.", "Another structure of this formula, a measured one (COD 2106270) in space group C2/c, lies 7 meV per atom above the crystal.", "The relaxed crystal is itself among the listed phases, one built by analogy with a form of BaAl₂Si₂O₈.", "No moments survive from a start with parallel spins.", "The band gap is direct, at Γ."]}, "run_times": {"relaxation_and_ground_state": ["The learned potential PET-MAD, first guess at the structure, which DFT may not use (52 atoms): 24 s on 4 vCPUs (AMD EPYC).", "r²SCAN single point, 2 runs (52 atoms): 29 s (54 k-points) and 40 s (16 k-points, spin-polarised) on 16 vCPUs (Intel Xeon).", "r²SCAN relaxation (52 atoms, 16 k-points, 5 steps): 22 s on 16 vCPUs (Intel Xeon).", "r²SCAN single point with band energies, 2 runs (52 atoms, 16 k-points): 16 s (bands at 14 k-points) and 22 s (bands at 59 k-points) on 16 vCPUs.", "Together these used 36 vCPU-minutes."]}}